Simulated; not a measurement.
{"formula": "Sr2AgAu3Zn4", "space_group": "P-4m2", "property": "Mössbauer parameters", "of": {"nucleus": "197Au"}, "method": {"name": "r²SCAN", "program": "dft", "known_error": "Those of linear gold(I) were 11 to 38% too small, and those of square-planar gold(III) up to 1.9 mm/s off, most of all where the measured one is near zero."}, "notes": ["Spin–orbit coupling is left out, which can move the gradients at and beside Au. In our tests it moved some heavy elements' by next to nothing, and Bi's in Bi₂Se₃ by over half.", "The line was fitted to shifts from −1.47 to +2.45 mm/s, so one outside that range may be further off."], "structure": {"cell": {"a": 4.514, "c": 10.448}, "sites": [["Sr", "2g", 0, 0.5, 0.25], ["Ag", "1a", 0, 0, 0], ["Au", "1b", 0.5, 0.5, 0], ["Au", "2g", 0, 0.5, 0.6288], ["Zn", "1c", 0.5, 0.5, 0.5], ["Zn", "1d", 0, 0, 0.5], ["Zn", "2g", 0, 0.5, 0.8742]], "relaxed_in": "r²SCAN", "starting_structure": "a calculated one from the Alexandria database"}, "values": {"sites": {"Au1": {"isomer_shift_mm_per_s": null, "quadrupole_splitting_mm_per_s": 1.4, "Vzz_1e21_V_per_m2": 13.2, "asymmetry": 0, "Vzz_axis": "along c"}, "Au2": {"isomer_shift_mm_per_s": null, "quadrupole_splitting_mm_per_s": -0.85, "Vzz_1e21_V_per_m2": -7.98, "asymmetry": 0.04, "Vzz_axis": "along c (towards a neighbouring Zn)"}}}, "ground_state": {"method": "r²SCAN", "program": "dft", "energy_above_hull_meV_per_atom": 4, "magnetic_order": "none"}, "notes_on_the_results": {"notes": ["The parameters are for atoms at rest. Velocities are for the γ ray of 77.3 keV. The splitting has the sign of eQVzz, for the ground level's tabulated quadrupole moment Q of +547 mb (Stone, IAEA, INDC(NDS)-0833, 2021). A site's number counts its element's sites in the structure's order.", "At Au1 the isomer shift comes out as +4.55 mm/s.", "At Au2 the isomer shift comes out as +5.28 mm/s.", "By Löwdin's projections in the DFT code, Au1's d orbitals hold 9.76 electrons, and dxy + dx²−y² − (dxz + dyz)/2 − dz² is 0.00, with z along the axis of Vzz; Au2's d orbitals hold 9.75 electrons, and dxy + dx²−y² − (dxz + dyz)/2 − dz² is −0.01, with z along the axis of Vzz. These counts move charge from anions to cations, so they compare only between sites with like neighbours, and to about 0.03 electron. A positive imbalance makes Vzz more positive, but uneven p orbitals, which aren't counted, often outweigh it.", "The isomer shift is against a source in Pt, from the density at the nucleus by a straight line that is fitted to the measured shifts of 12 sites. It misses those by nearly a fifth of their range, so the shift isn't given as a value."]}, "run_times": {"this_property": ["r²SCAN single point with electric field gradients (10 atoms, 1,960 k-points): 1.8 min on 4 vCPUs (Intel Xeon).", "r²SCAN single point with electric field gradients on a coarser k-mesh as a check (10 atoms, 864 k-points): 39 s on 4 vCPUs (Intel Xeon).", "r²SCAN single point (10 atoms, 432 k-points): 35 s on 4 vCPUs (AMD EPYC).", "Together these used 12 vCPU-minutes."]}}